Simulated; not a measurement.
{"formula": "ZnNiTe", "space_group": "R3m", "property": "orbital make-up of the electronic states", "method": {"name": "r²SCAN+rVV10, with Löwdin's projections of the states", "program": "our DFT code", "known_error": "In our tests on 61 crystals, our DFT code and VASP agreed within 0.05 eV on a centre and 1 point on a share nine times in ten, but another choice of orbitals often changes a share by 10 to 60% of itself, and typically moves a centre by 0.1 eV, or by 0.3 for an early metal's d and 0.7 for a metal's p."}, "notes": ["Our DFT code projects the states on free atoms' orbitals, made orthogonal by Löwdin's method, and our own script averages over energy, so counts and shares are approximate.", "A shell's centre is the mean energy of the middle 80% of its filled states, over all its element's atoms, and its marks are the means around their 10% and 90% points. Its count includes its share of the bonds, so a formally empty shell has one too.", "In our tests against measurement (in arXiv:1505.05245 and arXiv:2007.11150), r²SCAN put the d states of Zn and Cd 1.6 to 3.2 eV too high.", "Energies are from the Fermi level, and states are counted down to −12 eV, or −17 for Zn 3d, Te 5s and Te 5p. A shell may have gaps between its marks, so its centre is a mean and needn't be a level. Weight in a distant band can pull a mark far out, and the centre too.", "Densities of states are of both spins, and are converged to about 5%, except beside narrow peaks and in dips. Those at the Fermi level are averaged over about 0.1 eV, so beside a steep edge they take in its tail.", "The rest of the states lies in shells that aren't named, such as most elements' outer s, or in no orbital, as between the atoms. Most metals' empty p shells aren't projected on, so their neighbours' counts and shares take in part of that weight.", "These states are calculated without spin–orbit coupling, which would split Te 5p."], "values": {"filled_shells": {"Zn 3d": {"electrons_per_atom": 10.0, "centre_eV": -7.31, "lower_mark_eV": -7.7, "upper_mark_eV": -6.8}, "Ni 3d": {"electrons_per_atom": 9.0, "centre_eV": -1.83, "lower_mark_eV": -3.6, "upper_mark_eV": -0.7}, "Te 5s": {"electrons_per_atom": 1.9, "centre_eV": -11.45, "lower_mark_eV": -12.5, "upper_mark_eV": -6.5}, "Te 5p": {"electrons_per_atom": 4.5, "centre_eV": -3.12, "lower_mark_eV": -5.9, "upper_mark_eV": -0.6}}, "states_at_the_fermi_level_per_eV_per_atom": 0.56, "mean_states_per_eV_per_atom_in_ranges_from_the_fermi_level": {"−1.5 to 0 eV": 1.07, "−0.3 to 0 eV": 0.65, "0 to 0.3 eV": 0.41, "0 to 1.5 eV": 0.25}, "shares_at_the_fermi_level_percent": {"Te 5p": 45, "Ni 3d": 43, "Zn 3d": 1, "the rest": 11}, "states_at_the_fermi_level_per_eV_per_atom_of_its_element": {"Zn 3d": 0.019, "Ni 3d": 0.72, "Te 5s": 0.007, "Te 5p": 0.74}}, "structure": {"cell": {"a": 4.043, "c": 24.658}, "sites": [["Zn", "3a", 0, 0, 0], ["Zn", "3a", 0, 0, 0.2701], ["Ni", "3a", 0, 0, 0.372], ["Ni", "3a", 0, 0, 0.6487], ["Te", "3a", 0, 0, 0.5471], ["Te", "3a", 0, 0, 0.7499]], "relaxed_in": "r²SCAN+rVV10", "starting_structure": "a calculated one from the Alexandria database"}, "ground_state": {"method": "r²SCAN+rVV10", "program": "our DFT code", "energy_above_hull_meV_per_atom": 73, "magnetic_order": "none"}, "notes_on_the_results": {"notes": ["Within 1.5 eV of the Fermi level the density of states, per eV and atom and averaged over about 0.1 eV, is highest (1.82) at −1.20 eV. It stays above half of that from −2.93 to −0.63 eV, which reaches beyond those 1.5 eV. Within 1.5 eV of the Fermi level it is lowest (0.13) at the upper end of that range."]}, "run_times": {"this_property": ["Our DFT code, r²SCAN+rVV10 single point with density of states (6 atoms, 10×10×10 k-mesh, 19×19×19 k-mesh for the density of states): 39 s on 16 vCPUs (AMD EPYC)."]}}